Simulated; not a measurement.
{"formula": "Y2NiPd", "space_group": "Pmn2_1", "property": "optical response and colour of a metal", "method": {"name": "r²SCAN", "program": "dft", "known_error": "In our tests on 21 metals, its reflectance near 633 nm missed the measured one by 4 percentage points in the median, but by 19 to 28 in copper, TiN and AuAl₂, and in an earlier test by 38 in VN."}, "notes": ["The spectrum is that of independent particles, without local fields or spin–orbit coupling. The free electrons' damping isn't calculated, but taken as 0.1 eV. The transitions between bands are smeared by 0.1 eV, and their lifetimes, which would smooth peaks and dips, are left out.", "A reflectance is a flat surface's at normal incidence, and the colour is that of its mirror reflection in daylight. They and ε are means over polarisations. The film is free-standing and has that mean ε, and the sunlight is AM1.5G. The sphere is far smaller than the wavelength, and a value for a range is a mean over photon energy.", "The lowest plasmon is taken as the first energy at which ε₁ rises through zero with an ε₂ under 2, or under 5 if that zero is sharp. The strongest peak of energy loss can lie far higher. Over 8 eV ε₁ often grazes zero, so the plasmon can be many eV wide, and another zero could have counted. Its energy hasn't been tested against measurement."], "caution": "The crystal's structure or ground state is in some doubt; see the notes after the results.", "values": {"unscreened_plasma_energy_of_free_electrons_eV": 3.64, "least_unscreened_plasma_energy_over_polarisations_eV": 2.95, "polarisation_of_plasmon_and_onset": "along a", "lowest_plasmon_eV": 12.01, "interband_onset_eV": null, "reflectance_percent": {"450 nm": 53, "550 nm": 56, "633 nm": 56, "650 nm": 56}, "permittivity_at_633_nm": {"ε1": -3.0, "ε2": 19}, "interband_ε2": {"0.5 eV": 45, "0.75 eV": 51, "1 eV": 32, "1.25 eV": 27, "1.5 eV": 23, "2 eV": 18, "3 eV": 10, "5 eV": 6.1}, "plasmonic_quality_−ε1/ε2_at_633_nm": 0.16, "colour_CIELAB": {"L*": 79, "a*": -1, "b*": 3, "C*": 3}, "sunlight_absorbed_by_an_opaque_piece_percent": 41, "daylight_through_a_10_nm_film_percent": 26, "width_of_hyperbolic_range_eV": 0.0, "absorption_of_a_small_sphere_in_water_um2_per_um3": {"400 to 700 nm": 19, "700 to 1350 nm": 5.7}, "mean_interband_ε2_from_800_to_2500_nm": 36}, "structure": {"cell": {"a": 4.348, "b": 7.082, "c": 5.512}, "sites": [["Y", "2a", 0, 0.0642, 0], ["Y", "2a", 0, 0.5728, 0.2255], ["Ni", "2a", 0, 0.2123, 0.5023], ["Pd", "2a", 0, 0.7099, 0.7261]], "relaxed_in": "r²SCAN", "starting_structure": "a calculated one from the Open Quantum Materials Database"}, "ground_state": {"method": "r²SCAN", "program": "dft", "energy_above_hull_meV_per_atom": 20, "magnetic_order": "none"}, "notes_on_the_results": {"notes": ["The free electrons' plasma energy is 3.64 eV (4.1 along a, 3.7 along b and 3.0 along c). The plasmon is given for light polarised along a, where the crystal conducts best. With the transitions between bands, the lowest plasmon lies at 12.01 eV, where that polarisation's ε₁ rises through zero and ε₂, with the free electrons' part, is 1.0.", "For light polarised along a, the ε₂ of the transitions between bands is already over 1 at 0.3 eV, the lowest energy that is looked at, so no onset is given. A clear window, in which it stays under 1 just above the plasmon, is looked for only where the plasmon lies under 5 eV.", "At 633 nm, depending on the polarisation, it reflects 52% along a, 60% along b and 56% along c, a contrast of 8 points.", "The absorption of a small sphere of it in water has no strong, clear peak between 0.5 and 5 eV, but rises to 79 μm² per μm³ by 5 eV. The sphere's plasmon needs ε₁ near −3.5 and a small ε₂.", "From 0.41 eV to 0.83 eV, ε₁ is negative for one polarisation and positive for another, and that is the widest of several such stretches. But to count as hyperbolic it has to be larger in size than ε₂ in both, and no such range is 0.05 eV wide. Within that stretch it comes nearest at 0.52 eV, where ε is −25 + 63i along a, −28 + 51i along b and 21 + 51i along c.", "The remaining notes are on the crystal's structure and ground state.", "Another structure of this formula, one from OQMD in space group P2_1/m, lies 8 meV per atom below the crystal."]}, "run_times": {"this_property": ["r²SCAN single point with independent-particle optics (8 atoms, 360 k-points, 180-point k-mesh for the optics, 149 bands, k·p interpolation between the k-points): 4.1 min on 4 vCPUs (Intel Xeon)."]}}